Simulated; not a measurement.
{"formula": "CsLi2(OH)3", "space_group": "P2_1/m", "property": "electronic permittivity and Born charges", "method": {"name": "HSE06 perturbation theory, with the ions held, on the structure from r²SCAN", "program": "dft", "known_error": "In our tests of HSE06 on 19 crystals without moments, the electronic permittivity was typically 2% from the measured one, and at worst 35% too low, but no tested crystal was molecular or hydrogen-bonded."}, "notes": ["The indices and the reflectance, at normal incidence, hold well below the gap and above the vibrations, and the polarisability is by Clausius and Mossotti's relation. A single permittivity is a mean over directions, and the single index and the reflectance follow from the mean electronic permittivity. The principal indices are listed lowest first, and the birefringence is their spread.", "Tensors have x along a and y in the plane of a and b, and a Born tensor is that of the atom at its site's listed position, with a row for each direction of the field. An element's sites are numbered in the structure's order.", "The structure's stability wasn't tested in HSE06.", "The remaining notes are on the crystal's structure and ground state.", "The gap in r²SCAN is typically 20 to 30% too narrow, by our tests."], "caution": "The crystal's structure or ground state is in some doubt; see the notes after the results.", "values": {"electronic_permittivity": 2.48, "refractive_index": 1.58, "principal_refractive_indices": [1.572, 1.578, 1.58], "birefringence": 0.008, "reflectance_below_the_gap": 0.05, "electronic_polarisability_Å3_per_formula_unit": 8.06, "electronic_permittivity_tensor": [[2.49, 0, 0.01], [0, 2.49, 0], [0.01, 0, 2.48]], "born_charges_e": [{"site": "Cs", "mean": 1.3, "tensor": [[1.25, 0, -0.04], [0, 1.31, 0], [-0.05, 0, 1.34]]}, {"site": "Li", "mean": 1.01, "tensor": [[1.02, 0, 0.02], [0, 1.03, 0.03], [0.02, 0.02, 0.99]]}, {"site": "O1", "mean": -1.51, "tensor": [[-1.49, 0, 0.06], [0, -1.57, 0], [0.03, 0, -1.45]]}, {"site": "O2", "mean": -1.36, "tensor": [[-1.19, 0, -0.12], [0, -1.46, 0], [-0.06, 0, -1.43]]}, {"site": "O3", "mean": -1.43, "tensor": [[-1.42, 0, -0.21], [0, -1.48, 0], [-0.27, 0, -1.4]]}, {"site": "H1", "mean": 0.37, "tensor": [[0.41, 0, 0.06], [0, 0.37, 0], [0.08, 0, 0.34]]}, {"site": "H2", "mean": 0.29, "tensor": [[0.24, 0, 0.15], [0, 0.38, 0], [0.16, 0, 0.26]]}, {"site": "H3", "mean": 0.31, "tensor": [[0.15, 0, 0.06], [0, 0.4, 0], [0.06, 0, 0.37]]}]}, "structure": {"cell": {"a": 6.321, "b": 5.291, "c": 6.354, "beta": 106.16}, "sites": [["Cs", "2e", 0.1563, 0.25, 0.2747], ["Li", "4f", 0.3497, 0.0035, 0.8156], ["O", "2e", 0.1182, 0.25, 0.7881], ["O", "2e", 0.5977, 0.25, 0.9295], ["O", "2e", 0.6838, 0.25, 0.4093], ["H", "2e", -0.0066, 0.25, 0.6592], ["H", "2e", 0.6219, 0.25, 0.5312], ["H", "2e", 0.7307, 0.25, 0.8842]], "relaxed_in": "r²SCAN", "starting_structure": "a calculated one from the Materials Project"}, "ground_state": {"method": "r²SCAN", "program": "dft", "energy_above_hull_meV_per_atom": 0, "magnetic_order": "none"}, "notes_on_the_results": {"notes": ["The remaining notes are on the crystal's structure and ground state.", "Learned potentials relaxed some other structures of this formula and put them higher, and DFT didn't calculate them, so one may still be lower."]}, "run_times": {"this_property": ["HSE06 single point (18 atoms, 18 k-points): 7 s on 16 vCPUs (Intel Xeon).", "HSE06 DFPT permittivity and Born charges with their ground state (18 atoms, 18 k-points, further k-points of its own for the field's response): 44 s on 16 vCPUs (AMD EPYC).", "Together these used 14 vCPU-minutes."]}}